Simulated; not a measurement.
{"film": "amorphous In–Ga–Mg oxide (In:Ga:Mg = 1:1:1)", "defect": "one added H", "series": "Added H atoms in amorphous In–Ga–Mg oxide (In:Ga:Mg = 1:1:1), from site to site", "method": "Plane-wave PAW DFT in our DFT code, at the one k-point (¼, ¼, ¼) and at the film's own fixed lattice. r²SCAN found the structures, with the middle of a smooth cutoff at 330 eV in the searches and then at 540 eV. HSE06, DD-PBE0 and HISS are single points at those structures, at 510 eV. DD-PBE0 has 1/ε∞ = 0.3 of exact exchange, by the film's calculated ε∞, and HISS is a double range-separated hybrid. An even number of electrons was relaxed without spin, and then tested for a lower magnetic state in r²SCAN, but in the hybrids only at saddles with a narrow gap. \"HSE06, relaxed\" is no single point, but has each structure converged again in HSE06. At each charge DFT relaxed starting structures about the site, and for a full shell that stayed there a learned potential proposed more. The lowest form at the site was taken, which needn't be the lowest in the cell. Where hops were searched, it then settled, step by step, into any lower minimum that it reaches with its electrons kept, either over less than 0.2 eV or, if that minimum is no hop away, by a way no higher than its lowest hop. Values are for the settled form unless they say otherwise. H was searched throughout one sphere, of radius 3.5 Å about an O, so its forms lie at different places. At +1 it's a hydroxyl. At −1 it was searched as H⁻ on metal, and separately as a hydroxyl beside two electrons that metals trap within 4.2 Å of the H, and a level takes the lower of those in each method unless it says otherwise. That second search mostly began by drawing two metals together as the O between them made way, or by making room for a lone pair on any Sn, Sb or Ge. It had no learned potential, hops or settling, so how fast its form arises is unknown, and charge 0 wasn't started from it. A hop moves an O or H by over 1.5 Å to another site, or changes what an H is bonded to. It keeps any trapped electrons at every minimum and saddle on its way, and in r²SCAN has a barrier back of at least 0.15 eV. Its barrier is r²SCAN's highest saddle over the start, with no zero-point energy or correction for images. Where it has several, those within 0.1 eV of that one were tested too, and some lower ones, as where its prefactor is large. Its rate adds the waiting time over any of them that lengthens the wait by a quarter or more in some method. An untested one may still be the slowest. A rate is along that one way, and counts no time in any minimum but the start. A hop's end may fall further. A single hop may be undone, so these aren't the activation energies of diffusion. Climbing-image nudged elastic bands (NEBs) ran towards the likeliest neighbouring minima. A saddle was sought at each hump, and any that converged was relaxed down both sides, until saddles, or NEBs with no hump, joined the two ends, or a few rounds had run. The lowest hops found are given, with each sort of end in turn. Rates are from harmonic transition-state theory with quantum modes and no thermal expansion, times Skodje and Truhlar's tunnelling factor for a parabolic barrier. A prefactor is one saddle's rate divided by exp(−barrier/kT), so it includes the zero-point energy, which the barrier leaves out. Every method's rate has r²SCAN's prefactor, in which any other mode within 15 cm⁻¹ of zero counts as 15. The modes are the whole cell's, at the lower cutoff. Structures and charges are r²SCAN's. A metal counts as bonded to O and to H within 2.65 and 2.45 Å for In, 2.35 and 2.2 Å for Ga and 2.65 and 2.45 Å for Mg. A bond to O is broken or made if it passes that by 0.15 Å on both sides. Coordinates are in Å from the O, the vacant site, the H or the middle of two H.", "film's_making": "The film is modelled by 6 cubic and periodic cells of 154 atoms, with no surface and no hydrogen of their own. They're fully oxidised (In at +3, Ga at +3, Mg at +2), so no cation dopes them, and they have no carriers. A learned potential cooled each from a melt, at 30 K/ps from 1,900 to 700 K, at no pressure. Its cations began mixed at random, and cells so small can't show whether they would separate. r²SCAN relaxed the cells to zero pressure, though a cube keeps a shear stress, mostly of 1 to 2 GPa, and aged them: it put a vacancy (neutral, and +2) or a proton at each O, or a hydride beside each metal atom, relaxed, undid that and relaxed again, and kept forms that were over 0.04 eV lower with no O–O or metal–metal bond. A wider search can still find lower ones. A sputtered or ALD film isn't made so, and its structure may differ.", "known_errors": "A random sample of defects was repeated, across some tens of amorphous oxides of In or Sn with various other cations. At the same structures, 55 r²SCAN barriers differed in VASP by 0.04 eV (root mean square; 5% of their mean). Against the RPA at the same structures, 227 barriers differed by 14% of their mean in r²SCAN, 8% in HSE06, 7% in DD-PBE0 and 18% in HISS (root mean squares). On average r²SCAN's were 7% lower, and HISS's 7% higher. The following tests are of the same methods in amorphous In–Ga–Zn oxides, and not in this film. At 34 sites r²SCAN's search was repeated with twice the effort and another seed. Of their 50 lowest barriers, 37 stayed within 0.05 eV. The rest moved by a median of 24%, and three several-fold, mostly as the defect began in another form. At the full cutoff and with opposite finite differences, 12 hops' r²SCAN prefactors moved by 0.08 of a decade (root mean square; 20%), but the harmonic approximation itself wasn't tested. Converged again in cells eight times as large, in r²SCAN at the lower cutoff, 61 barriers moved by 0.10 eV (root mean square; 12% of their mean), and most where the defect rearranges the film widely. Nine more had saddles whose filled level lay over r²SCAN's conduction edge or within 0.3 eV of it, and at least four of those ionised. Even with their electrons kept at the defect, the nine fell by 25% on average (17% in HSE06 at those structures), and two by over 75%. ", "lab_check": "Nothing that this method gives for defects in this film has been checked against measurements. Against six measured amorphous oxides with Sn or Mg, HSE06's gaps were on average 31% too narrow, and HISS's and DD-PBE0's 12 and 15% off (root mean squares). What follows is of the same method in oxides of In, Ga and Zn alone. We found no measurement of single hops in a film, or of H⁻'s, so only H⁺'s long-range diffusion was tested. For H⁺ in crystalline In₂O₃, HSE06's diffusivity at 450 °C was 6 times the measured one, within our bar of 30 times, but its activation energy was 44% (0.21 eV) too high, which misses our bar of 25%. In amorphous InGaZnO₄, HSE06's diffusivity (a geometric mean of eight cells) was off from four measured ones by a factor of 12 (from the logarithms' root mean square), within the bar of 30, being about 12 times too low at 100 °C and 19 times too high at 400. Its activation energy was 54% (0.44 eV) over the slope through those four, which misses the bar of 25%, and the other methods' were 46 to 68% over. The search was widened after the first comparison, in which HSE06 had a factor of 14 and 61%. The four are from one study, by way of a later paper's figure, of films rich in H whose ratio we took to be 1:1:1, and don't lie on one line: deuterium's slope up to 200 °C is 0.89 eV, and H's from 300 °C is 1.29. In crystalline ZnO, where we set no bar as measured slopes disagree, HSE06's diffusivity at 300 °C was about 85 times two measured ones, which traps may lower. Models of films' anneals and transistors' drift that were built on like calculations have missed their tests against measurements.", "cell": {"atoms": "In22 Ga22 Mg22 O88", "side_Å": 12.43, "film's_density_g/cm³": 5.2}, "site": "cell 1, site 88, an O that was chosen at random, apart from its cell's others", "charges": [{"charge": "+1", "start": {"hydrogen_is": "a hydroxyl", "hydrogen": [{"nearest_O_Å": 0.992, "next_O_Å": 1.6, "between_those_O_Å": 2.57, "nearest_O's_metals": "Mg at 2.04 Å (5 O), Mg at 2.12 Å (5 O), In at 2.25 Å (6 O)", "Bader_charge_e": 0.61}]}, "search": "14 relaxations at neighbouring places, 31 NEBs and 31 saddles", "hops": [{"hop": "the proton moves to another O", "saddles_on_the_way": 3, "H_moves_Å": [3.74], "film's_change": {"furthest_move": "In by 0.87 Å", "move_over_0.5_Å": "3 In, 1 Ga, 1 Mg and 1 O", "bonds_broken": "5 In–O", "bonds_made": "2 In–O and 3 Mg–O"}, "saddle": {"its_unstable_mode_moves_most": "H", "hydrogen": [{"nearest_O_Å": 0.982, "next_O_Å": 1.83, "between_those_O_Å": 2.6, "nearest_O's_metals": "Ga at 1.85 Å (4 O), Mg at 2.08 Å (5 O), In at 2.22 Å (6 O)", "Bader_charge_e": 0.6}], "atoms_within_3.5_Å_of_the_moving_H_xyz": "H 0.00 0.00 0.00; O -0.02 -0.87 0.46; O 0.45 0.48 -1.71; Mg 1.04 -1.40 -1.24; O -1.13 1.69 0.99; In -1.27 1.55 -1.14; Ga 0.49 -0.55 2.21; In -1.78 -2.06 -0.18; O -2.56 -0.28 -1.08; O 1.27 1.09 2.25; O -0.60 -2.39 -1.99; O 0.09 3.16 -1.06; In 0.45 3.18 1.09; O 1.98 -2.77 -0.15; Mg 1.26 2.16 -2.40", "imaginary_wavenumber_cm⁻¹": 125}, "end": {"hydrogen_is": "a hydroxyl", "hydrogen": [{"nearest_O_Å": 1.027, "next_O_Å": 1.51, "between_those_O_Å": 2.53, "nearest_O's_metals": "Ga at 1.93 Å (4 O), Mg at 2.05 Å (5 O), In at 2.29 Å (6 O)", "Bader_charge_e": 0.63}]}, "end_over_the_start_eV": {"r²SCAN": 0.6, "HSE06": 0.72, "DD-PBE0": 0.78, "HISS": 0.89, "HSE06, relaxed": 0.71}, "barrier_eV": {"r²SCAN": 1.17, "HSE06": 1.2, "DD-PBE0": 1.23, "HISS": 1.29, "HSE06, relaxed": 1.21}, "barrier's_range_across_methods": {"eV": 0.12, "percent_of_their_mean": 10}, "zero-point_change_eV": -0.02, "rates": {"100 °C": {"prefactor_THz": 6.7, "log10_of_the_rate_per_second": {"r²SCAN": -2.9, "HSE06": -3.4, "DD-PBE0": -3.8, "HISS": -4.6, "HSE06, relaxed": -3.5}, "range_in_decades": 1.6, "H's_rate_over_D's": 1.1}, "250 °C": {"prefactor_THz": 6.4, "log10_of_the_rate_per_second": {"r²SCAN": 1.6, "HSE06": 1.3, "DD-PBE0": 1.0, "HISS": 0.4, "HSE06, relaxed": 1.1}, "range_in_decades": 1.2, "H's_rate_over_D's": 1.1}, "400 °C": {"prefactor_THz": 6.4, "log10_of_the_rate_per_second": {"r²SCAN": 4.1, "HSE06": 3.8, "DD-PBE0": 3.6, "HISS": 3.2, "HSE06, relaxed": 3.7}, "range_in_decades": 0.9, "H's_rate_over_D's": 1.0}}}, {"hop": "the proton moves to another O", "saddles_on_the_way": 1, "H_moves_Å": [3.42], "film's_change": {"furthest_move": "O by 0.76 Å", "move_over_0.5_Å": "1 O", "bonds_broken": "1 Mg–O", "bonds_made": "1 Mg–O"}, "saddle": {"its_unstable_mode_moves_most": "H", "hydrogen": [{"nearest_O_Å": 0.968, "next_O_Å": 2.33, "between_those_O_Å": 2.92, "nearest_O's_metals": "Ga at 1.88 Å (4 O), Ga at 1.95 Å (4 O), Mg at 2.52 Å (6 O)", "Bader_charge_e": 0.58}], "atoms_within_3.5_Å_of_the_moving_H_xyz": "H 0.00 0.00 0.00; O -0.02 -0.95 -0.16; Ga -1.31 -1.60 1.06; O -1.60 1.34 -1.05; Ga 0.46 -1.11 -2.04; In 0.22 2.40 -0.98; O 2.09 -0.63 1.60; O 0.85 0.61 -2.56; O 2.23 1.73 -0.44; In 0.62 0.25 2.98; Mg 2.01 -2.39 0.21; O -1.27 1.40 2.51; O -2.90 -0.71 1.04; O -0.92 -1.33 2.81; O 2.13 -1.79 -1.75; Mg -2.82 1.44 1.08; Mg 2.88 0.40 -1.75; Mg 2.97 1.14 1.38", "imaginary_wavenumber_cm⁻¹": 486}, "end": {"hydrogen_is": "a hydroxyl", "hydrogen": [{"nearest_O_Å": 0.997, "next_O_Å": 1.64, "between_those_O_Å": 2.59, "nearest_O's_metals": "Mg at 2.09 Å (4 O), Mg at 2.18 Å (5 O), In at 2.28 Å (5 O)", "Bader_charge_e": 0.61}]}, "end_over_the_start_eV": {"r²SCAN": 0.32, "HSE06": 0.35, "DD-PBE0": 0.36, "HISS": 0.38, "HSE06, relaxed": 0.37}, "barrier_eV": {"r²SCAN": 1.27, "HSE06": 1.35, "DD-PBE0": 1.37, "HISS": 1.42, "HSE06, relaxed": 1.36}, "barrier's_range_across_methods": {"eV": 0.16, "percent_of_their_mean": 12}, "zero-point_change_eV": -0.05, "rates": {"100 °C": {"prefactor_THz": 67.0, "log10_of_the_rate_per_second": {"r²SCAN": -3.3, "HSE06": -4.3, "DD-PBE0": -4.7, "HISS": -5.4, "HSE06, relaxed": -4.5}, "range_in_decades": 2.1, "H's_rate_over_D's": 1.4}, "250 °C": {"prefactor_THz": 61.0, "log10_of_the_rate_per_second": {"r²SCAN": 1.6, "HSE06": 0.8, "DD-PBE0": 0.6, "HISS": 0.1, "HSE06, relaxed": 0.7}, "range_in_decades": 1.5, "H's_rate_over_D's": 1.3}, "400 °C": {"prefactor_THz": 61.0, "log10_of_the_rate_per_second": {"r²SCAN": 4.3, "HSE06": 3.7, "DD-PBE0": 3.5, "HISS": 3.1, "HSE06, relaxed": 3.6}, "range_in_decades": 1.2, "H's_rate_over_D's": 1.3}}}, {"hop": "the proton moves to another O", "saddles_on_the_way": 2, "H_moves_Å": [2.42], "film's_change": {"furthest_move": "In by 1.14 Å", "move_over_0.5_Å": "1 In, 2 Mg and 3 O", "bonds_broken": "3 In–O and 2 Mg–O", "bonds_made": "2 In–O and 3 Mg–O"}, "saddle": {"its_unstable_mode_moves_most": "H", "hydrogen": [{"nearest_O_Å": 1.151, "next_O_Å": 1.35, "between_those_O_Å": 2.44, "nearest_O's_metals": "Mg at 2.00 Å (5 O), Mg at 2.06 Å (5 O), In at 2.23 Å (5 O)", "Bader_charge_e": 0.59}], "atoms_within_3.5_Å_of_the_moving_H_xyz": "H 0.00 0.00 0.00; O 0.16 0.90 -0.69; O 0.22 -0.76 1.10; Mg 1.20 1.08 1.08; O -1.76 -1.48 -0.64; Mg 1.00 -0.03 -2.25; Mg -0.10 -2.73 -0.42; In -1.31 0.01 2.47; In -1.71 1.90 -1.39; O -0.07 1.75 2.44; O 0.21 -2.01 -2.36; Ga -1.52 -1.34 -2.44; O -1.17 0.39 -3.04; O 2.79 -0.37 -1.75; Mg 0.75 -2.49 2.12", "imaginary_wavenumber_cm⁻¹": 726}, "end": {"hydrogen_is": "a hydroxyl", "hydrogen": [{"nearest_O_Å": 0.965, "next_O_Å": 2.27, "between_those_O_Å": 2.78, "nearest_O's_metals": "Mg at 1.97 Å (5 O), Mg at 2.00 Å (4 O), In at 2.22 Å (6 O)", "Bader_charge_e": 0.57}]}, "end_over_the_start_eV": {"r²SCAN": 0.74, "HSE06": 0.75, "DD-PBE0": 0.74, "HISS": 0.74, "HSE06, relaxed": 0.77}, "barrier_eV": {"r²SCAN": 1.34, "HSE06": 1.43, "DD-PBE0": 1.46, "HISS": 1.55, "HSE06, relaxed": 1.44}, "barrier's_range_across_methods": {"eV": 0.21, "percent_of_their_mean": 14}, "zero-point_change_eV": -0.14, "other_saddles_that_slow_it": [{"over_r²SCAN's_highest_eV": {"r²SCAN": -0.02, "HSE06": -0.06, "DD-PBE0": -0.08, "HISS": -0.12}, "imaginary_wavenumber_cm⁻¹": 74, "zero-point_change_eV": -0.02, "prefactor_THz": {"100 °C": 33.0, "250 °C": 34.0, "400 °C": 36.0}}], "rates": {"100 °C": {"prefactor_THz": 730.0, "log10_of_the_rate_per_second": {"r²SCAN": -4.3, "HSE06": -5.0, "DD-PBE0": -5.4, "HISS": -6.2, "HSE06, relaxed": -5.3}, "range_in_decades": 1.8, "H's_rate_over_D's": 1.2}, "250 °C": {"prefactor_THz": 290.0, "log10_of_the_rate_per_second": {"r²SCAN": 0.7, "HSE06": 0.2, "DD-PBE0": 0.0, "HISS": -0.6, "HSE06, relaxed": 0.0}, "range_in_decades": 1.4, "H's_rate_over_D's": 1.2}, "400 °C": {"prefactor_THz": 180.0, "log10_of_the_rate_per_second": {"r²SCAN": 3.6, "HSE06": 3.1, "DD-PBE0": 2.9, "HISS": 2.5, "HSE06, relaxed": 3.0}, "range_in_decades": 1.1, "H's_rate_over_D's": 1.2}}, "notes": ["Its rates, and H's over D's (in r²SCAN), count the other saddle given too, while the barrier and the prefactor beside them are those of r²SCAN's highest alone. A height over it is from single points at both saddles, as the search left them, with spin tested only at a narrow gap. Relaxed HSE06 takes HSE06's."]}]}, {"charge": "−1", "start": {"hydrogen_is": "H on metal", "hydrogen": [{"nearest_O_Å": 2.682, "its_metals": "Mg at 1.91 Å (4 O), Mg at 1.92 Å (4 O)", "Bader_charge_e": -0.76}]}, "search": "22 relaxations at neighbouring places, 16 NEBs and 23 saddles", "ionising": "It can give electrons to the conduction band, as it becomes a hydroxyl. In r²SCAN the lowest such way found has its top 1.46 eV over the start. That is only an upper bound, and has no rate, since the band lies well over its true edge at this k-point.", "hops": [{"hop": "H moves among the metals", "saddles_on_the_way": 2, "H_moves_Å": [2.97], "film's_change": {"furthest_move": "O by 1.56 Å", "move_over_0.5_Å": "4 O and 1 Mg", "bonds_broken": "1 In–O, 2 Ga–O and 1 Mg–O", "bonds_made": "2 In–O, 1 Ga–O and 3 Mg–O"}, "saddle": {"its_unstable_mode_moves_most": "O", "hydrogen": [{"nearest_O_Å": 2.37, "its_metals": "Ga at 1.60 Å (3 O), Mg at 1.85 Å (4 O)", "Bader_charge_e": -0.53}], "moving_O's_metals": "Mg at 2.09 Å (4 O), Mg at 2.10 Å (4 O), Ga at 2.12 Å (5 O), Mg at 2.13 Å (5 O)", "atoms_within_3.5_Å_of_the_moving_O_xyz": "O 0.00 0.00 0.00; Mg 1.73 0.39 1.11; Mg -1.04 0.52 1.75; Ga 0.78 1.42 -1.36; Mg -1.85 -0.93 -0.51; Ga 1.15 -2.21 -0.06; H 2.02 -1.43 1.03; O 2.40 1.33 -0.44; O -0.92 -1.29 -2.30; O 0.69 0.76 2.71; O -0.78 2.43 -1.42; O -2.34 -0.92 1.47; O 0.84 0.69 -3.02; O 2.26 -1.87 -1.51; O -2.07 2.27 1.36; O -0.15 -3.35 -0.79", "imaginary_wavenumber_cm⁻¹": 105}, "end": {"hydrogen_is": "H on metal", "hydrogen": [{"nearest_O_Å": 2.285, "its_metals": "Ga at 1.56 Å (3 O), Mg at 2.04 Å (4 O)", "Bader_charge_e": -0.5}]}, "end_over_the_start_eV": {"r²SCAN": 0.42, "HSE06": 0.59, "DD-PBE0": 0.64, "HISS": 0.69, "HSE06, relaxed": 0.6}, "barrier_eV": {"r²SCAN": 0.84, "HSE06": 0.99, "DD-PBE0": 1.06, "HISS": 1.15, "HSE06, relaxed": 1.01}, "barrier's_range_across_methods": {"eV": 0.32, "percent_of_their_mean": 31}, "zero-point_change_eV": -0.04, "rates": {"100 °C": {"prefactor_THz": 52.0, "log10_of_the_rate_per_second": {"r²SCAN": 2.4, "HSE06": 0.3, "DD-PBE0": -0.6, "HISS": -1.9, "HSE06, relaxed": 0.1}, "range_in_decades": 4.3, "H's_rate_over_D's": 0.7}, "250 °C": {"prefactor_THz": 55.0, "log10_of_the_rate_per_second": {"r²SCAN": 5.7, "HSE06": 4.2, "DD-PBE0": 3.5, "HISS": 2.6, "HSE06, relaxed": 4.0}, "range_in_decades": 3.1, "H's_rate_over_D's": 0.8}, "400 °C": {"prefactor_THz": 58.0, "log10_of_the_rate_per_second": {"r²SCAN": 7.5, "HSE06": 6.3, "DD-PBE0": 5.8, "HISS": 5.1, "HSE06, relaxed": 6.2}, "range_in_decades": 2.4, "H's_rate_over_D's": 0.9}}}, {"hop": "H moves among the metals", "saddles_on_the_way": 2, "H_moves_Å": [2.71], "film's_change": {"furthest_move": "O by 1.25 Å", "move_over_0.5_Å": "5 O", "bonds_broken": "2 In–O", "bonds_made": "1 In–O and 2 Mg–O"}, "saddle": {"its_unstable_mode_moves_most": "H", "hydrogen": [{"nearest_O_Å": 2.329, "its_metals": "Ga at 1.80 Å (4 O), In at 1.90 Å (5 O)", "Bader_charge_e": -0.48}], "atoms_within_3.5_Å_of_the_moving_H_xyz": "H 0.00 0.00 0.00; Ga 0.53 -1.19 -1.24; In 0.40 1.82 -0.34; O 0.08 -2.32 0.23; O 0.99 0.44 -2.17; O -1.70 1.97 0.08; Ga -1.05 -1.97 1.60; O 2.54 1.35 0.08; O -0.69 -2.11 -2.23; O 2.19 -0.98 2.08; O -2.63 -0.95 1.58; O 2.29 -1.89 -1.24; Mg -0.79 1.21 -3.02; Mg 3.17 0.02 -1.20; Mg -2.67 1.26 1.71; Mg 1.98 -2.73 0.68", "imaginary_wavenumber_cm⁻¹": 48}, "end": {"hydrogen_is": "H on metal", "hydrogen": [{"nearest_O_Å": 2.349, "its_metals": "Ga at 1.81 Å (4 O), In at 1.92 Å (5 O)", "Bader_charge_e": -0.48}]}, "end_over_the_start_eV": {"r²SCAN": 0.59, "HSE06": 0.62, "DD-PBE0": 0.65, "HISS": 0.73}, "barrier_eV": {"r²SCAN": 0.84, "HSE06": 0.9, "DD-PBE0": 0.93, "HISS": 1.0, "HSE06, relaxed": 0.91}, "barrier's_range_across_methods": {"eV": 0.16, "percent_of_their_mean": 17}, "zero-point_change_eV": -0.01, "rates": {"100 °C": {"prefactor_THz": 4.0, "log10_of_the_rate_per_second": {"r²SCAN": 1.2, "HSE06": 0.4, "DD-PBE0": 0.0, "HISS": -0.9, "HSE06, relaxed": 0.4}, "range_in_decades": 2.1, "H's_rate_over_D's": 0.9}, "250 °C": {"prefactor_THz": 4.2, "log10_of_the_rate_per_second": {"r²SCAN": 4.5, "HSE06": 3.9, "DD-PBE0": 3.7, "HISS": 3.0, "HSE06, relaxed": 3.9}, "range_in_decades": 1.5, "H's_rate_over_D's": 0.9}, "400 °C": {"prefactor_THz": 4.4, "log10_of_the_rate_per_second": {"r²SCAN": 6.3, "HSE06": 5.9, "DD-PBE0": 5.7, "HISS": 5.2, "HSE06, relaxed": 5.9}, "range_in_decades": 1.2, "H's_rate_over_D's": 1.0}}, "notes": ["At the end, relaxing in HSE06 led to another structure, with a move of 1.2 Å, so that has no value."]}]}], "note_on_the_runs": "A run of rough relaxations has up to four, with the time of all and the steps of the longest.", "run_times": ["rough r²SCAN relaxations of a search, in our DFT code, 10 runs (155 atoms): 368 to 1,550 s each on 4 vCPUs (AMD EPYC, Intel Xeon).", "rough r²SCAN bands, with their saddles and descents, in our DFT code, 47 runs (155 atoms): 156 to 11,082 s each on 4 vCPUs (AMD EPYC, Intel Xeon).", "r²SCAN saddle search and single point, in our DFT code, 6 runs (155 atoms): 206 to 2,363 s each on 8 vCPUs (AMD EPYC, Intel Xeon).", "single points in HSE06, DD-PBE0, HISS, with the search for lower states, in our DFT code, 10 runs (155 atoms): 40 to 64 s each on one H100.", "HSE06 saddle search and single point, in our DFT code, 5 runs (155 atoms): 29 to 39 s each on one H100.", "r²SCAN relaxation and single point, in our DFT code, 5 runs (155 atoms): 389 to 589 s each on 8 vCPUs (Intel Xeon).", "HSE06 relaxation and single point, in our DFT code, 5 runs (155 atoms): 21 to 39 s each on one H100.", "the whole cell's rough r²SCAN force constants, by finite differences, in our DFT code, 8 runs (155 atoms): 161 to 203 s each on one H100.", "single points in r²SCAN, HSE06, DD-PBE0, HISS, with the search for lower states, in our DFT code, 2 runs (155 atoms): 41 to 45 s each on one H100."]}